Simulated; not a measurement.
{"material": "Ir(001) on NbSi₂(11−21) (C40 structure)", "family": "metal films on ceramics with which they would react", "design": {"metal": "Ir(001)", "substrate": "NbSi2(11-21)"}, "interface": "Ir(001) on NbSi₂(11−21) (C40 structure)", "metal_structure": "fcc", "model": "A clean film on a clean face, at 0 K. It is strained to a common cell with at least six of its atoms to a layer, and never to a smaller one or a multiple of that, even where the two lattices match, so it usually meets the face at many different sites. The work of adhesion is the work to part them, or twice the metal's surface energy if that is less. The contact angle follows from it by the Young–Dupré equation.", "method": "r²SCAN+rVV10 with PAW at 450 eV, in the DFT code. The learned potential PET-MAD searched for the face's reconstruction and the film's placing, and DFT relaxed the lowest that it found, with the ceramic's lower half held and the film's outer layers rigid. There is no dipole correction. Each material's crystal and surface energy, and an insulator's band edges, were calculated once beforehand, and aren't among this design's timed runs.", "check_against_measurements": {"summary": "This method failed its check. On 45 pairs that would react, changes in the work of adhesion were 1.3 J/m² from those of liquid drops, mostly read at second hand, where 0.45 was allowed and predicting none gives 0.94. Under half of the large changes had the right sign. The drops' works were divided by 0.78, for temperature. A real drop lies on the products of its reaction, while this film lies on the unreacted crystal. The angle was not scored, and the height and any barrier are unchecked.", "properties": {}}, "known_limit": "The work to part is the strained film's, while the metal's surface energy is the unstrained one. The contact angle, the cap on the work of adhesion and any interface energy therefore mix the two, and may be biased where the strain changes the film's area by over 5%, as it does in this cell. The size of that bias wasn't calculated.", "work_of_adhesion_J_per_m2": 5.22, "work_to_part_J_per_m2": 5.22, "work_to_part_before_sides_relax_J_per_m2": 6.03, "work_to_part_by_PET_MAD_J_per_m2": 4.54, "given_back_as_sides_relax_J_per_m2": {"film": 0.57, "ceramic": 0.24}, "contact_angle_degrees": 62, "metal_surface_energy_J_per_m2": 3.55, "ceramic_surface_energy_mean_of_both_faces_J_per_m2": 2.28, "first_layer_above_highest_ceramic_atom_angstrom": 1.58, "first_layer_to_nearest_ceramic_atom": {"Ir–Si": {"least_angstrom": 2.27, "mean_angstrom": 2.56, "film_atoms": 15, "film_atoms_near_the_least": 11, "near_means_within_angstrom": 0.35}, "Ir–Nb": {"least_angstrom": 2.4, "mean_angstrom": 2.94, "film_atoms": 15, "film_atoms_near_the_least": 5, "near_means_within_angstrom": 0.35}}, "in_the_top_angstrom_of_a_cell_of_the_bare_face": "6 Si and 3 Nb", "area_angstrom2": 116.0, "film_principal_strains": [0.0328, 0.0186], "angle_as_laid_between_film_shortest_in_plane_bond_and_face_shortest_repeat_degrees": 30.6, "k_mesh": [3, 2, 1], "crystals": ["NbSi₂ is indexed in P6222, with a = 4.783 Å, c = 6.579 Å, as DFT relaxed it. It started from the Crystallography Open Database's entry 1532204, which PET-MAD relaxed first."], "structure_relaxed_by_PET_MAD": {"cell_angstrom": [[-4.219, 7.13, 0.0], [-12.049, -7.13, 0.0], [0.0, 0.0, 26.006]], "elements": ["Si", "Si", "Nb", "Nb", "Si", "Si", "Si", "Si", "Si", "Si", "Nb", "Nb", "Si", "Si", "Nb", "Nb", "Si", "Si", "Si", "Si", "Nb", "Nb", "Si", "Si", "Si", "Si", "Si", "Si", "Nb", "Nb", "Si", "Si", "Nb", "Nb", "Si", "Si", "Si", "Si", "Nb", "Nb", "Si", "Si", "Si", "Si", "Si", "Si", "Nb", "Nb", "Si", "Si", "Nb", "Nb", "Si", "Si", "Si", "Si", "Nb", "Nb", "Si", "Si", "Nb", "Nb", "Si", "Si", "Si", "Si", "Si", "Si", "Nb", "Nb", "Si", "Si", "Ir", "Ir", "Ir", "Ir", "Ir", "Ir", "Ir", "Ir", "Ir", "Ir", "Ir", "Ir", "Ir", "Ir", "Ir", "Ir", "Ir", "Ir", "Ir", "Ir", "Ir", "Ir", "Ir", "Ir", "Ir", "Ir", "Ir", "Ir", "Ir", "Ir", "Ir", "Ir", "Ir", "Ir", "Ir", "Ir", "Ir", "Ir", "Ir", "Ir", "Ir", "Ir", "Ir", "Ir", "Ir", "Ir", "Ir", "Ir", "Ir", "Ir", "Ir", "Ir", "Ir", "Ir", "Ir", "Ir", "Ir", "Ir", "Ir", "Ir"], "positions_angstrom": [[-11.003, -2.495, 5.5], [-7.088, 4.636, 5.5], [-12.368, -0.097, 5.618], [-4.234, -0.097, 5.618], [-5.498, 2.264, 5.646], [-9.413, -4.866, 5.646], [-3.951, 4.312, 5.845], [-7.866, -2.818, 5.845], [-2.409, 1.698, 5.892], [-10.544, 1.698, 5.892], [-9.277, -0.609, 5.936], [-1.142, -0.609, 5.936], [-13.414, -2.307, 6.196], [-5.279, -2.307, 6.196], [-12.003, -4.702, 6.349], [-8.088, 2.428, 6.349], [-6.748, 0.116, 6.238], [-14.882, 0.116, 6.238], [-4.27, 1.526, 7.702], [-12.404, 1.526, 7.702], [-5.663, 3.879, 7.78], [-9.578, -3.251, 7.78], [-10.955, -0.915, 7.817], [-2.821, -0.915, 7.817], [-1.043, 0.904, 8.132], [-9.177, 0.904, 8.132], [-3.922, 5.809, 8.062], [-7.837, -1.321, 8.062], [-2.459, 3.388, 8.029], [-6.374, -3.742, 8.029], [-6.728, 1.596, 8.445], [-10.642, -5.534, 8.445], [-13.456, -0.742, 8.499], [-5.321, -0.742, 8.499], [-12.049, -3.081, 8.552], [-8.134, 4.05, 8.552], [-9.56, -1.625, 9.956], [-5.682, 5.475, 9.977], [-2.853, 0.72, 10.076], [-10.952, 0.737, 9.995], [-4.204, 3.078, 10.069], [-8.088, -4.026, 10.03], [-14.532, -2.205, 10.293], [-6.366, -2.208, 10.383], [-13.149, -4.455, 10.32], [-9.218, 2.638, 10.395], [-7.815, 0.227, 10.458], [-11.758, -6.915, 10.408], [-12.028, -1.564, 10.585], [-3.914, -1.575, 10.719], [-10.632, -3.91, 10.713], [-6.722, 3.247, 10.86], [-5.362, 0.92, 10.811], [-13.464, 0.902, 10.671], [-2.748, 2.379, 12.165], [-10.978, 2.335, 12.217], [-4.148, 4.72, 12.243], [-8.108, -2.516, 12.319], [-9.413, -0.118, 12.544], [-1.378, -0.064, 12.364], [-13.178, -2.809, 12.573], [-5.019, -2.901, 12.664], [-11.892, -5.19, 12.604], [-7.769, 1.718, 12.894], [-14.537, -0.405, 12.484], [-6.474, -0.598, 12.761], [-5.469, 2.704, 13.272], [-9.224, -4.883, 12.762], [-3.959, 0.074, 12.892], [-12.003, -0.006, 12.784], [-10.631, -2.278, 12.691], [-6.719, 5.001, 13.2], [-27.045, -1.968, 14.935], [-24.597, -0.637, 14.727], [-22.278, 0.854, 14.618], [-19.708, 2.347, 14.458], [-29.41, -3.457, 14.974], [-25.567, -4.317, 14.966], [-23.1, -2.931, 14.797], [-20.793, -1.503, 14.933], [-18.289, -0.036, 14.737], [-28.002, -5.766, 14.852], [-28.431, 0.465, 15.146], [-26.032, 1.743, 14.218], [-23.692, 3.26, 14.782], [-21.216, 4.682, 14.833], [-30.854, -1.072, 14.686], [-28.984, -1.527, 16.725], [-26.423, -0.016, 16.687], [-24.101, 1.336, 16.711], [-21.693, 2.771, 16.713], [-19.3, 4.163, 16.697], [-27.509, -3.89, 16.742], [-25.081, -2.396, 16.725], [-22.69, -1.042, 16.712], [-20.29, 0.461, 16.693], [-17.912, 1.772, 16.701], [-26.185, -6.282, 16.729], [-23.594, -4.73, 16.705], [-21.274, -3.453, 16.756], [-18.88, -1.949, 16.738], [-16.446, -0.582, 16.712], [-27.008, -1.975, 18.589], [-24.599, -0.549, 18.589], [-22.189, 0.877, 18.589], [-19.779, 2.303, 18.589], [-29.418, -3.401, 18.589], [-25.602, -4.351, 18.589], [-23.192, -2.925, 18.589], [-20.782, -1.499, 18.589], [-18.373, -0.073, 18.589], [-28.012, -5.777, 18.589], [-28.415, 0.402, 18.589], [-26.005, 1.828, 18.589], [-23.595, 3.254, 18.589], [-21.186, 4.68, 18.589], [-30.825, -1.024, 18.589], [-28.917, -1.499, 20.506], [-26.507, -0.073, 20.506], [-24.097, 1.353, 20.506], [-21.687, 2.779, 20.506], [-19.277, 4.205, 20.506], [-27.51, -3.876, 20.506], [-25.1, -2.45, 20.506], [-22.69, -1.024, 20.506], [-20.281, 0.402, 20.506], [-17.871, 1.828, 20.506], [-26.104, -6.253, 20.506], [-23.694, -4.827, 20.506], [-21.284, -3.401, 20.506], [-18.874, -1.975, 20.506], [-16.464, -0.549, 20.506]]}, "structure_relaxed_by_DFT": {"cell_angstrom": [[-4.219, 7.13, 0.0], [-12.049, -7.13, 0.0], [0.0, 0.0, 26.006]], "elements": ["Si", "Si", "Nb", "Nb", "Si", "Si", "Si", "Si", "Si", "Si", "Nb", "Nb", "Si", "Si", "Nb", "Nb", "Si", "Si", "Si", "Si", "Nb", "Nb", "Si", "Si", "Si", "Si", "Si", "Si", "Nb", "Nb", "Si", "Si", "Nb", "Nb", "Si", "Si", "Si", "Si", "Nb", "Nb", "Si", "Si", "Si", "Si", "Si", "Si", "Nb", "Nb", "Si", "Si", "Nb", "Nb", "Si", "Si", "Si", "Si", "Nb", "Nb", "Si", "Si", "Nb", "Nb", "Si", "Si", "Si", "Si", "Si", "Si", "Nb", "Nb", "Si", "Si", "Ir", "Ir", "Ir", "Ir", "Ir", "Ir", "Ir", "Ir", "Ir", "Ir", "Ir", "Ir", "Ir", "Ir", "Ir", "Ir", "Ir", "Ir", "Ir", "Ir", "Ir", "Ir", "Ir", "Ir", "Ir", "Ir", "Ir", "Ir", "Ir", "Ir", "Ir", "Ir", "Ir", "Ir", "Ir", "Ir", "Ir", "Ir", "Ir", "Ir", "Ir", "Ir", "Ir", "Ir", "Ir", "Ir", "Ir", "Ir", "Ir", "Ir", "Ir", "Ir", "Ir", "Ir", "Ir", "Ir", "Ir", "Ir", "Ir", "Ir"], "positions_angstrom": [[-11.003, -2.495, 5.5], [-7.088, 4.636, 5.5], [-12.368, -0.097, 5.618], [-4.234, -0.097, 5.618], [-5.498, 2.264, 5.646], [-9.413, -4.866, 5.646], [-3.951, 4.312, 5.845], [-7.866, -2.818, 5.845], [-2.409, 1.698, 5.892], [-10.544, 1.698, 5.892], [-9.277, -0.609, 5.936], [-1.142, -0.609, 5.936], [-13.414, -2.307, 6.196], [-5.279, -2.307, 6.196], [-12.003, -4.702, 6.349], [-8.088, 2.428, 6.349], [-6.748, 0.116, 6.238], [-14.882, 0.116, 6.238], [-4.27, 1.526, 7.702], [-12.404, 1.526, 7.702], [-5.663, 3.879, 7.78], [-9.578, -3.251, 7.78], [-10.955, -0.915, 7.817], [-2.821, -0.915, 7.817], [-1.043, 0.904, 8.132], [-9.177, 0.904, 8.132], [-3.922, 5.809, 8.062], [-7.837, -1.321, 8.062], [-2.459, 3.388, 8.029], [-6.374, -3.742, 8.029], [-6.728, 1.596, 8.445], [-10.642, -5.534, 8.445], [-13.456, -0.742, 8.499], [-5.321, -0.742, 8.499], [-12.049, -3.081, 8.552], [-8.134, 4.05, 8.552], [-9.549, -1.622, 9.954], [-5.668, 5.476, 9.997], [-2.837, 0.733, 10.074], [-10.946, 0.738, 10.006], [-4.217, 3.093, 10.074], [-8.102, -4.012, 10.021], [-14.509, -2.204, 10.334], [-6.363, -2.212, 10.381], [-13.154, -4.456, 10.363], [-9.231, 2.664, 10.406], [-7.816, 0.239, 10.462], [-11.753, -6.904, 10.415], [-12.025, -1.551, 10.563], [-3.923, -1.576, 10.692], [-10.636, -3.913, 10.712], [-6.725, 3.236, 10.839], [-5.344, 0.941, 10.826], [-13.464, 0.906, 10.679], [-2.816, 2.418, 12.177], [-10.995, 2.344, 12.231], [-4.159, 4.719, 12.291], [-8.121, -2.492, 12.309], [-9.428, -0.065, 12.502], [-1.359, -0.016, 12.383], [-13.116, -2.794, 12.562], [-5.032, -2.902, 12.648], [-11.85, -5.16, 12.632], [-7.798, 1.75, 12.856], [-14.531, -0.457, 12.471], [-6.501, -0.599, 12.787], [-5.409, 2.528, 13.134], [-9.206, -4.843, 12.734], [-3.976, 0.051, 12.869], [-11.996, 0.022, 12.768], [-10.621, -2.209, 12.633], [-6.726, 4.956, 13.18], [-27.052, -2.053, 14.891], [-24.619, -0.714, 14.683], [-22.286, 0.79, 14.643], [-19.716, 2.255, 14.504], [-29.437, -3.562, 14.919], [-25.597, -4.414, 14.966], [-23.126, -2.97, 14.762], [-20.806, -1.55, 14.909], [-18.319, -0.146, 14.711], [-28.016, -5.86, 14.832], [-28.452, 0.377, 15.132], [-26.059, 1.703, 14.25], [-23.656, 3.207, 14.747], [-21.246, 4.584, 14.817], [-30.873, -1.157, 14.657], [-29.01, -1.643, 16.668], [-26.423, -0.105, 16.631], [-24.124, 1.267, 16.655], [-21.711, 2.698, 16.672], [-19.293, 4.096, 16.657], [-27.548, -3.974, 16.692], [-25.107, -2.478, 16.661], [-22.72, -1.112, 16.659], [-20.3, 0.371, 16.677], [-17.932, 1.68, 16.657], [-26.228, -6.363, 16.676], [-23.586, -4.792, 16.633], [-21.289, -3.52, 16.699], [-18.905, -2.033, 16.696], [-16.464, -0.659, 16.663], [-27.028, -2.055, 18.531], [-24.619, -0.629, 18.531], [-22.209, 0.797, 18.531], [-19.799, 2.223, 18.531], [-29.438, -3.481, 18.531], [-25.622, -4.432, 18.531], [-23.212, -3.006, 18.531], [-20.802, -1.58, 18.531], [-18.392, -0.154, 18.531], [-28.032, -5.858, 18.531], [-28.435, 0.321, 18.531], [-26.025, 1.747, 18.531], [-23.615, 3.173, 18.531], [-21.206, 4.6, 18.531], [-30.845, -1.105, 18.531], [-28.936, -1.58, 20.448], [-26.527, -0.154, 20.448], [-24.117, 1.272, 20.448], [-21.707, 2.698, 20.448], [-19.297, 4.124, 20.448], [-27.53, -3.957, 20.448], [-25.12, -2.531, 20.448], [-22.71, -1.105, 20.448], [-20.301, 0.321, 20.448], [-17.891, 1.747, 20.448], [-26.124, -6.334, 20.448], [-23.714, -4.908, 20.448], [-21.304, -3.481, 20.448], [-18.894, -2.055, 20.448], [-16.484, -0.629, 20.448]]}, "notes_on_the_results": {"warnings": ["The ceramic itself would cleave for less than the work of adhesion, at 4.56 J/m².", "By PET-MAD's energies of known phases, these two would react, by 0.53 eV an atom. This is their contact before any new phase has grown."]}, "run_times": ["search of a film's placings with PET-MAD (132 atoms): 104 s on 16 vCPUs (Intel Xeon).", "r²SCAN+rVV10 relaxation of a slab, 5 runs (60 to 132 atoms): 56 to 559 s each on 16 vCPUs (AMD EPYC, Intel Xeon)."]}